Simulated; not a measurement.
{"series": "Interstitial B at the 90° Shockley partial (single period) in diamond-cubic elements", "what_changes": "the host", "about": "These values are gathered from the members' own records, and the series may have further members that aren't given here. A pair of members is compared in the methods that have both. The methods disagree on it if two put it in opposite orders, each by more than any stated margin, and it's otherwise too close to tell if one is within that margin. Signs are counted likewise. A percentage is null where the mean size is within the margin. Agreement between methods doesn't show that they're right.", "quantities": [{"quantity": "the binding energy at the best place found, with the Fermi level at mid-gap unless a note says otherwise, in eV (positive for attraction)", "methods_and_checks": ["Plane-wave PAW DFT, on periodic arrays of dislocations 1 to 4 nm apart. r²SCAN relaxed the structures, and the other methods are single points. This kind of calculation missed its small check against measurements. In Si, r²SCAN binds neutral O 44% and neutral B 90% more strongly than measured, and neutral Au 53% more weakly, though measurements average over sites. A weaker check of sites, mostly against images of nitride alloys, passed with 9 of 10: in eight cases in GaN, AlN and diamond (four from one experiment) r²SCAN puts the solute on the observed side of the core, as its size alone would, and in GaN it picks the dislocation that gathers more Al, but not the one that gathers more Mg. Binding energies in other hosts, and the charge levels, are unchecked."], "members": [{"member": "Si", "note": "Its charge is 0 at the core and +1 in the perfect crystal.", "r²SCAN": 2.1, "HSE06": 2.03, "dielectric-dependent r²SCAN hybrid": 2.2}, {"member": "Ge", "note": "Its charge is −1 at the core and +1 in the perfect crystal. Its record lists doubts.", "r²SCAN": 2.64, "HSE06": 2.69, "dielectric-dependent r²SCAN hybrid": 2.68}], "agreement": {"margin": 0.03, "all methods": {"on_each_member's_sign": {"agree": 2, "disagree": 0}, "on_each_pair's_order": {"agree": 1, "disagree": 0}}, "HSE06 against r²SCAN": {"on_each_member's_sign": {"agree": 2, "disagree": 0}, "on_each_pair's_order": {"agree": 1, "disagree": 0}, "mean_difference": -0.01, "mean_absolute_difference_as_percent_of_the_mean_size": 2.5, "mean_absolute_difference_in_changes_between_members_as_percent_of_their_mean_size": 22.2}, "dielectric-dependent r²SCAN hybrid against r²SCAN": {"on_each_member's_sign": {"agree": 2, "disagree": 0}, "on_each_pair's_order": {"agree": 1, "disagree": 0}, "mean_difference": 0.07, "mean_absolute_difference_as_percent_of_the_mean_size": 3.0, "mean_absolute_difference_in_changes_between_members_as_percent_of_their_mean_size": 11.1}}}]}